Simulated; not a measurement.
{"formula": "Fr2LiMoI6", "space_group": "Fm-3m", "property": "magnetic ordering temperature, exchange couplings and magnons", "method": {"name": "r²SCAN+U+rVV10 (U = 2.7 eV on Mo) fit to collinear orders' energies, with a classical Monte Carlo", "program": "The DFT code and UppASD 6.0.2", "known_error": "On oxides and fluorides with a U it was mostly too low, and came within a quarter of the measured ordering temperature for 7 of 9 in our first test but only 1 of 11 in a second, where it gave 0.1 to 2 times the measured one, and it was far too high for a ferromagnetic iodide."}, "notes": ["The couplings are from the energies of collinear orders, with the relaxed crystal held. 8 runs were made, in cells of up to 40 atoms. The k-meshes have 9 to 18 points.", "The Curie–Weiss temperature is much rougher than an ordering temperature, and can have the wrong sign where couplings compete.", "A coupling's neighbours are the number of such pairs that an atom of its first site has, on average.", "With the same couplings, quantum spins S would have mean-field and Curie–Weiss temperatures (S + 1)/S times as large as these classical ones.", "With a U the couplings and magnons may still be too strong. Classical spins order too low, which can hide that in the temperature.", "The values leave out spin–orbit coupling.", "The remaining notes are on the crystal's structure and ground state.", "Nearly all the compounds of Fr from which the hull is built are copies of like elements' compounds, so a missing competing phase is likelier than usual.", "r²SCAN+U+rVV10 can choose the wrong magnetic order, or give one to a crystal that really has none."], "caution": "Some of these results are doubtful; see the notes after them.", "structure": {"cell": {"a": 11.637}, "sites": [["Fr", "8c", 0.25, 0.25, 0.25], ["Li", "4a", 0, 0, 0], ["Mo", "4b", 0.5, 0.5, 0.5], ["I", "24e", 0.256, 0, 0]], "relaxed_in": "r²SCAN+U+rVV10 (U = 2.7 eV on Mo)", "starting_structure": "a guess, made by putting other elements into another crystal's structure, with its cell estimated from like compounds, by learned potentials and a fit to DFT's volumes"}, "values": {"neel_temperature_K": null, "mean_field_temperature_K": 9.7, "curie_weiss_temperature_K": -29, "model_keeps_the_order": true, "magnon_bandwidth_meV": 3.3, "mean_spins_with_what_they_induce_μB": {"Mo": 3.0}, "chief_couplings": [{"pair": "Mo–Mo", "distance_Å": 8.23, "neighbours": 12, "spins": "67% opposed", "J_meV": -0.63}]}, "ground_state": {"method": "r²SCAN+U+rVV10", "program": "dft", "energy_above_hull_meV_per_atom": 22, "magnetic_order": "antiferromagnetic"}, "notes_on_the_results": {"notes": ["They are fitted to E = −Σ J e·e over pairs of unit vectors, so a positive J favours parallel spins. There is 1 coupling, out to 8.2 Å, which takes in those of longer bonds. The fit misses the energies by 0.04 meV per spin, where those energies span 5.0 meV per spin.", "All of one atom's couplings add up to: Mo +2.51 meV. In such a sum each counts as positive where it favours this order. In the model, parallel spins lie 5.0 meV per spin above this order, with the structure held.", "In the model this order is stable against every small turn, so no spiral, canting or other order lies lower.", "In a classical Monte Carlo (UppASD) it orders at 3.2 K, against 9.7 K in mean field. In two directions or three the order has next to no stiffness against a slow twist, since its couplings are weak there, or cancel. The Monte Carlo's figure then rests on what little holds the order together, and on the shape of the sample that was simulated, so it isn't given as a value. Whether and where the real crystal orders would also depend on quantum fluctuations and on the anisotropy, which is left out.", "The magnons are from linear spin-wave theory without anisotropy, and long waves travel at 2.9 km/s in the fastest direction. The long waves' speed in the slowest direction couldn't be settled. But the long waves depend too much on distant couplings for that to be given as a value.", "The remaining notes are on the crystal's structure and ground state.", "The ground state's band edges weren't searched for again with spin–orbit coupling, so its gap with that may be too wide.", "The gap in r²SCAN+U+rVV10 may be too narrow, but a U on Mo or W can also open a gap in a crystal that is really a metal."]}, "run_times": {"this_property": ["r²SCAN+U+rVV10 single point, 4 runs (20 atoms, spin-polarised): from 2.4 min (16 k-points) to 3.4 min (18 k-points) on 4 vCPUs (Intel Xeon), summing to 12 min.", "r²SCAN+U+rVV10 single point, 4 runs (40 atoms, 9 k-points, spin-polarised): 57 s to 3.1 min each on 16 vCPUs (Intel Xeon), summing to 9.2 min.", "UppASD, classical Heisenberg Monte Carlo temperature scan with the model's ground state and spin waves (2 spins and 12 couplings per cell, supercells of some thousands of spins): 19 s on 16 vCPUs (AMD EPYC).", "Together these used 3.3 vCPU-hours."]}}